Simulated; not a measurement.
{"formula": "Ba2SrSc2O6", "space_group": "I4/mmm", "property": "Seebeck coefficient against doping and temperature", "of": {"carriers": "electrons"}, "method": {"name": "Boltzmann equation at a constant relaxation time, on HSE06's bands with spin–orbit coupling, as our own script fitted them to its levels and r²SCAN's", "program": "The DFT code and BoltzTraP2 26.3.1", "known_error": "In our only tests with gaps over 1 eV in r²SCAN, on three oxides and TiCoSb, whose gaps reach 2.2 eV, it fell short of all 14 measured coefficients, typically by a third. Our checks add no k-points between the lines that a note describes, so a value can occasionally be off by several times what they show, above all where many bands cross near an edge, as in a supercell."}, "notes": ["Each mass is that of one parabolic band with as many electrons and the same conductivity or Seebeck coefficient.", "While one sign of carrier conducts, the coefficient depends on how the relaxation time changes with energy, and not on its length. The second set of values has scattering in proportion to the density of states, which in doped crystals missed measurements by more, nearly always falling short, and sometimes had the wrong sign.", "The highest power factor is sought among the dopings of 10¹⁷ to 10²¹ per cm³ that give the coefficient the carriers' own sign, and leave the Fermi level within 0.5 eV of the gap.", "Doping only moves the Fermi level in the static crystal's bands, which is crude at 10²¹ per cm³. Phonon drag and polarons are left out, and whether the crystal can be so doped or so heated isn't calculated.", "The remaining notes are on the crystal's structure and ground state.", "The gap in r²SCAN is typically 20 to 30% too narrow, by our tests."], "caution": "Some of these results are doubtful; see the notes after them.", "structure": {"cell": {"a": 4.109, "c": 20.813}, "sites": [["Ba", "4e", 0, 0, 0.1801], ["Sr", "2a", 0, 0, 0], ["Sc", "4e", 0, 0, 0.4031], ["O", "4e", 0, 0, 0.3082], ["O", "8g", 0, 0.5, 0.079]], "relaxed_in": "r²SCAN", "starting_structure": "a calculated one from the Open Quantum Materials Database"}, "values": {"net_doping_per_cm3": [1e+18, 1e+19, 1e+20, 1e+21], "seebeck_coefficient_microvolt_per_K": {"300 K": [-561, -362, -165, -26], "600 K": [-620, -422, -224, -51], "900 K": [-655, -457, -259, -75]}, "seebeck_coefficient_with_scattering_by_density_of_states_microvolt_per_K": {"300 K": [-560, -361, -164, -23], "600 K": [-618, -420, -221, -46], "900 K": [-651, -453, -254, -64]}, "seebeck_coefficient_by_axis_microvolt_per_K": {"a": {"300 K": [-561, -362, -165, -26], "600 K": [-620, -422, -224, -51], "900 K": [-655, -457, -259, -75]}, "c": {"300 K": [null, null, null, null], "600 K": [null, null, null, null], "900 K": [null, null, null, null]}}, "conductivity_over_relaxation_time_1e18_per_ohm_m_s": {"300 K": [0.021, 0.21, 2.1, 20], "600 K": [0.021, 0.21, 2.1, 20], "900 K": [0.021, 0.21, 2.1, 20]}, "conductivity_over_relaxation_time_by_axis_1e18_per_ohm_m_s": {"a": {"300 K": [0.032, 0.32, 3.2, 30], "600 K": [0.031, 0.31, 3.1, 30], "900 K": [0.031, 0.31, 3.1, 29]}, "c": {"300 K": [null, null, null, null], "600 K": [null, null, null, null], "900 K": [null, null, null, null]}}, "fermi_level_above_the_conduction_band_bottom_eV": {"300 K": [-0.12, -0.05, 0.02, 0.28], "600 K": [-0.27, -0.15, -0.02, 0.27], "900 K": [-0.44, -0.26, -0.06, 0.27]}, "conductivity_mass_in_electron_masses": {"300 K": [1.3, 1.3, 1.3, 1.4], "600 K": [1.3, 1.3, 1.4, 1.4], "900 K": [1.4, 1.4, 1.4, 1.4]}, "seebeck_mass_in_electron_masses": {"300 K": [1.7, 1.7, 1.5, 0.85], "600 K": [1.3, 1.3, 1.3, 0.86], "900 K": [1.2, 1.2, 1.1, 0.86]}, "highest_power_factor_over_relaxation_time_1e10_W_per_m_K2_s": {"300 K": 5.8, "600 K": 11, "900 K": 17}, "doping_at_that_power_factor_per_cm3": {"300 K": 1e+20, "600 K": 2e+20, "900 K": 3e+20}, "seebeck_coefficient_at_that_power_factor_microvolt_per_K": {"300 K": -169, "600 K": -169, "900 K": -168}, "gap_of_these_bands_eV": 4.03}, "ground_state": {"method": "r²SCAN", "program": "dft", "energy_above_hull_meV_per_atom": 0, "magnetic_order": "none"}, "notes_on_the_results": {"notes": ["The bands are r²SCAN's, corrected by a fit to HSE06's own levels at 46 k-points. Near the edges the fit misses a point that is left out of it by about 1 meV, on average.", "The bands have a gap of 4.03 eV, against a gap of 3.03 eV in r²SCAN with spin–orbit coupling.", "Within 0.3 eV of their bottom, the conduction bands have minima at the zone-boundary point k = (0.5, 0.5, 0) (one valley). Here k is in the reciprocal axes of the conventional cell. Valleys with a barrier of under 15 meV between them count as one. Where two bands cross, the interpolation can make the crossing look like a valley.", "The sums count the calculated bands' states within 1.2 eV of the band edges, with BoltzTraP2's limit on the Fermi function's argument (fd._FD_XMAX) set to 60. For the second set, our script finds the mean squared velocity at each energy in bins of 0.005 meV, on up to eight randomly shifted k-meshes.", "BoltzTraP2 interpolated the bands from 164 k-points that symmetry leaves distinct, and misses further points near the edges by about 1 meV. The crystal's lattice planes lie up to 10.4 Å apart, so each k-point near a band edge was put on a line of 12 across the zone, at right angles to those planes. As a check, the sums were repeated with lines of half as many, and with a Fourier series that is smoother from one line to the next, each time with other random shifts. That changes the given tables of Seebeck coefficients and conductivities by 1% or less, with a coefficient's size taken as at least 86 μV/K and at most 500. The values along an axis are null wherever it conducts under 2% as well as the best, since the fit's errors of a few meV can exceed the bands' own dispersion along it.", "The values without an axis are for grains of all orientations side by side. It can conduct under 5% as well along c as it does at best, so the coefficient there is of little use."]}, "run_times": {"this_property": ["r²SCAN+SOC single point with band energies, 2 runs (11 atoms, 64 k-points): 11 s (bands at 30 k-points) and 18 s (bands at 59 k-points) on 16 vCPUs (AMD EPYC).", "r²SCAN+SOC single point with band energies (11 atoms, 64 k-points, bands at 6 k-points): 17 s on 4 vCPUs (AMD EPYC).", "Gaussian-process model of a hybrid's correction to the bands, 3 runs: 1 s each on 4 vCPUs (AMD EPYC), summing to 3 s.", "HSE06+SOC single point with band energies, 2 runs (11 atoms, 25 k-points, light settings): 66 s (bands at 22 k-points) and 67 s (bands at 18 k-points) on 16 vCPUs (AMD EPYC).", "r²SCAN+SOC single point with band energies (11 atoms, 64 k-points, bands at 105 k-points): 27 s on 16 vCPUs (Intel Xeon).", "BoltzTraP2, band interpolation and Boltzmann transport, 3 runs (11 atoms, 8 bands): from 18 s (164 irreducible k-points) to 21 s (90 irreducible k-points) on 4 vCPUs (AMD EPYC), summing to 59 s.", "BoltzTraP2, band interpolation and search for valleys (11 atoms, 8 bands, 65 irreducible k-points): 3 s on 4 vCPUs (AMD EPYC).", "Together these used 56 vCPU-minutes."]}}